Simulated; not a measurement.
{"formula": "CuTi2Se4", "space_group": "Fd-3m", "property": "magnetic ground state among collinear orders", "method": {"name": "r²SCAN", "program": "dft", "known_error": "On metals with no moment on V to Ni or in an f shell in our tests, it told rightly whether a magnet has a net moment or is an antiferromagnet in 4 of 7, gave moments to 7 of 18 that have no magnetic order, and made weak magnets' moments several times too large. Its competing phases and elements may have used any of our builds. Put on one zero, their energies agreed within 0.13 meV per atom in nine of ten, but about one magnetic run in fifty ended in another state."}, "notes": ["The moments are spins alone, and a site's is that within a sphere whose radius is about 0.4 of its atom's shortest bond.", "The polarisation is averaged over about 0.1 eV.", "Without a U, r²SCAN can turn an insulating sulfide or selenide with moments into a metal, as r²SCAN did GaV₄S₈ in our tests, though most such metals had no gap in HSE06 either."], "caution": "Some of these results are doubtful; see the notes after them.", "structure": {"origin_choice": 2, "cell": {"a": 10.52}, "sites": [["Cu", "8a", 0.125, 0.125, 0.125], ["Ti", "16d", 0.5, 0.5, 0.5], ["Se", "32e", 0.2545, 0.2545, 0.2545]], "relaxed_in": "r²SCAN", "starting_structure": "a calculated one from the Alexandria database"}, "values": {"magnetic_order": "ferromagnetic", "kind_of_order_is_decided_in_this_method": true, "net_moment_μB_per_formula_unit": 0.97, "magnetisation_T": 0.077, "site_moments_μB": {"Cu": -0.04, "Ti": 0.46, "Se": -0.03}, "spin_polarisation_at_fermi_level_percent": 88, "list_of_orders": [{"order": "parallel spins", "energy_meV_per_magnetic_atom": 0}, {"order": "spins opposed in none of the Ti–Ti pairs at 3.72 Å and half at 6.44 Å (0.4 μB on only 3/4 of the Ti)", "energy_meV_per_magnetic_atom": 12.1}, {"order": "spins opposed in 1/3 of the Ti–Ti pairs at 3.72 Å and 2/3 at 6.44 Å (0.3 μB on Ti)", "energy_meV_per_magnetic_atom": 16.5}, {"order": "spins opposed in 2/3 of the Ti–Ti pairs at 3.72 Å and 2/3 at 6.44 Å (0.2 μB on Ti)", "energy_meV_per_magnetic_atom": 17.6}]}, "ground_state": {"method": "r²SCAN", "program": "dft", "energy_above_hull_meV_per_atom": 4}, "notes_on_the_results": {"notes": ["By their coarse meshes of k-points, the list's energies can be several meV off.", "DFT often gives a metal weak moments that the real one lacks, so this one's may not be real.", "This is the lowest state found from six collinear starts. The list's distances and energies, per Ti, are from rougher runs with fewer k-points, on the structure relaxed from parallel spins. With the two compared states relaxed and with the full k-points, the best other state (spins opposed in 1/4 of the pairs at 3.72 Å and half at 6.44 Å) lies 5.2 meV per Ti higher. The list leaves out the state without moments, which lies at +19.1.", "The best other state has relaxed into a structure that differs from the ground state's by shifts of up to 0.14 Å. A start with parallel spins that is relaxed from there reaches no clearly lower form."]}}